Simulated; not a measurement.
{"formula": "CaAu8Sb3", "space_group": "P1", "property": "Mössbauer parameters", "of": {"nucleus": "197Au"}, "method": {"name": "r²SCAN", "program": "dft", "known_error": "Those of linear gold(I) were 11 to 38% too small, and those of square-planar gold(III) up to 1.9 mm/s off, most of all where the measured one is near zero."}, "notes": ["Spin–orbit coupling is left out, which can move the gradients at and beside Au and Sb. In our tests it moved some heavy elements' by next to nothing, and Bi's in Bi₂Se₃ by over half.", "Where the asymmetry is near 1, the signs and Vzz's axis say little."], "values": {"sites": {"Au1": {"isomer_shift_mm_per_s": null, "quadrupole_splitting_mm_per_s": -1.51, "Vzz_1e21_V_per_m2": -13.8, "asymmetry": 0.43, "Vzz_axis": "at 70° to its shortest bond (to Sb)"}, "Au2": {"isomer_shift_mm_per_s": null, "quadrupole_splitting_mm_per_s": -2.08, "Vzz_1e21_V_per_m2": -19.4, "asymmetry": 0.25, "Vzz_axis": "at 26° to its shortest bond (to Au)"}, "Au3": {"isomer_shift_mm_per_s": null, "quadrupole_splitting_mm_per_s": 1.51, "Vzz_1e21_V_per_m2": 12.3, "asymmetry": 1.0}, "Au4": {"isomer_shift_mm_per_s": null, "quadrupole_splitting_mm_per_s": -2.24, "Vzz_1e21_V_per_m2": -20.7, "asymmetry": 0.37, "Vzz_axis": "at 32° to its shortest bond (to Au)"}, "Au5": {"isomer_shift_mm_per_s": null, "quadrupole_splitting_mm_per_s": -2.33, "Vzz_1e21_V_per_m2": -21.8, "asymmetry": 0.21, "Vzz_axis": "at 29° to its shortest bond (to Au)"}, "Au6": {"isomer_shift_mm_per_s": null, "quadrupole_splitting_mm_per_s": -2.7, "Vzz_1e21_V_per_m2": -23.7, "asymmetry": 0.67, "Vzz_axis": "at 41° to its shortest bond (to Au)"}, "Au7": {"isomer_shift_mm_per_s": null, "quadrupole_splitting_mm_per_s": -2.18, "Vzz_1e21_V_per_m2": -19.4, "asymmetry": 0.61, "Vzz_axis": "at 68° to its shortest bond (to Sb)"}, "Au8": {"isomer_shift_mm_per_s": null, "quadrupole_splitting_mm_per_s": -3.01, "Vzz_1e21_V_per_m2": -26.0, "asymmetry": 0.75, "Vzz_axis": "at 20° to its shortest bond (to Au)"}}}, "structure": {"cell": {"a": 5.608, "b": 5.665, "c": 9.664, "alpha": 72.96, "beta": 72.79, "gamma": 60.1}, "sites": [["Ca", "1a", 0, 0, 0], ["Au", "1a", 0.0264, 0.4364, 0.6803], ["Au", "1a", 0.0963, 0.2051, 0.4309], ["Au", "1a", 0.4444, 0.8729, 0.6604], ["Au", "1a", 0.4657, 0.3976, 0.2055], ["Au", "1a", 0.463, 0.9077, 0.1925], ["Au", "1a", 0.6438, 0.6771, 0.9312], ["Au", "1a", 0.8586, 0.0106, 0.7137], ["Au", "1a", 0.989, 0.4312, 0.1417], ["Sb", "1a", 0.3694, 0.402, 0.8567], ["Sb", "1a", 0.4969, 0.5036, 0.4757], ["Sb", "1a", 0.8354, 0.8818, 0.3896]], "relaxed_in": "r²SCAN", "starting_structure": "a calculated one from the Alexandria database"}, "ground_state": {"method": "r²SCAN", "program": "dft", "energy_above_hull_meV_per_atom": 98, "magnetic_order": "none"}, "notes_on_the_results": {"notes": ["The parameters are for atoms at rest. Velocities are for the γ ray of 77.3 keV. The splitting has the sign of eQVzz, for the ground level's tabulated quadrupole moment Q of +547 mb (Stone, IAEA, INDC(NDS)-0833, 2021). A site's number counts its element's sites in the structure's order.", "At Au1 the isomer shift comes out as +0.92 mm/s.", "At Au2 the isomer shift comes out as +0.78 mm/s.", "At Au3 the isomer shift comes out as +0.74 mm/s.", "At Au3 the asymmetry is so near 1 that the quadrupole splitting and Vzz have no sign.", "At Au4 the isomer shift comes out as +1.08 mm/s.", "At Au5 the isomer shift comes out as +1.08 mm/s.", "At Au6 the isomer shift comes out as +1.53 mm/s.", "At Au7 the isomer shift comes out as +1.22 mm/s.", "At Au8 the isomer shift comes out as +1.74 mm/s.", "By Löwdin's projections in the DFT code, Au5's d orbitals hold 9.73 electrons, and dxy + dx²−y² − (dxz + dyz)/2 − dz² is +0.01, with z along the axis of Vzz; Au6's d orbitals hold 9.72 electrons, and dxy + dx²−y² − (dxz + dyz)/2 − dz² is +0.02, with z along the axis of Vzz; Au8's d orbitals hold 9.72 electrons, and dxy + dx²−y² − (dxz + dyz)/2 − dz² is +0.01, with z along the axis of Vzz. These counts move charge from anions to cations, so they compare only between sites with like neighbours, and to about 0.03 electron. A positive imbalance makes Vzz more positive, but uneven p orbitals, which aren't counted, often outweigh it.", "The isomer shift is against a source in Pt, from the density at the nucleus by a straight line that is fitted to the measured shifts of 12 sites. It misses those by nearly a fifth of their range, so the shift isn't given as a value."]}, "run_times": {"this_property": ["r²SCAN single point with electric field gradients (12 atoms, 792 k-points): 75 s on 16 vCPUs (Intel Xeon).", "r²SCAN single point with electric field gradients on a coarser k-mesh as a check (12 atoms, 405 k-points): 2.0 min on 16 vCPUs (Intel Xeon).", "r²SCAN single point (12 atoms, 405 k-points): 1.9 min on 16 vCPUs (Intel Xeon).", "Together these used 83 vCPU-minutes."]}}